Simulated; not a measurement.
{"formula": "Fe5Si", "space_group": "Cmmm", "property": "magnetic ground state among collinear orders", "method": {"name": "r²SCAN", "program": "dft", "known_error": "On metals of V to Ni other than oxides and halides in our tests, it told rightly whether a magnet has a net moment or is an antiferromagnet in 82 of 96, made strong magnets' net moments 14% too large on average, and gave moments to 13 of 22 that have no magnetic order. Its competing phases and elements may have used any of our builds. Put on one zero, their energies agreed within 0.13 meV per atom in nine of ten, but about one magnetic run in fifty ended in another state."}, "notes": ["The moments are spins alone, and a site's is that within a sphere whose radius is about 0.4 of its atom's shortest bond.", "A label such as Fe1 counts that element's sites, in the structure's order.", "Moments that are too large can reverse the polarisation's sign, as they do in iron.", "r²SCAN puts the magnetic metals Cr, Fe and Co too low in energy beside many of their compounds, so one that has been made can seem unstable, most of all where that element is among its competing phases.", "In our tests r²SCAN made most magnetic metals' net moments too large, a few by over half. A weak moment can be several times too large, and even a large one may not be real."], "caution": "Some of these results are doubtful; see the notes after them.", "structure": {"cell": {"a": 3.024, "b": 11.696, "c": 3.921}, "sites": [["Fe", "2a", 0, 0, 0], ["Fe", "4i", 0, 0.3359, 0], ["Fe", "4j", 0, 0.1657, 0.5], ["Si", "2c", 0.5, 0, 0.5]], "relaxed_in": "r²SCAN", "starting_structure": "a calculated one from the Alexandria database"}, "values": {"magnetic_order": "ferromagnetic", "kind_of_order_is_decided_in_this_method": true, "net_moment_μB_per_formula_unit": 12.51, "magnetisation_T": 2.1, "site_moments_μB": {"Fe1": 2.39, "Fe2": 2.75, "Fe3": 2.65, "Si": -0.14}, "spin_polarisation_at_fermi_level_percent": -40, "list_of_orders": [{"order": "parallel spins", "energy_meV_per_magnetic_atom": 0}, {"order": "spins opposed in none of the Fe1–Fe2 pairs at 2.44 Å, half of the Fe2–Fe3 pairs at 2.48 Å, none of the Fe3–Fe3 pairs at 2.49 Å and none of the Fe2–Fe2 pairs at 2.52 Å", "energy_meV_per_magnetic_atom": 118}, {"order": "spins opposed in all of the Fe1–Fe2 pairs at 2.44 Å, none of the Fe2–Fe3 pairs at 2.48 Å, none of the Fe3–Fe3 pairs at 2.49 Å and none of the Fe2–Fe2 pairs at 2.52 Å", "energy_meV_per_magnetic_atom": 124}]}, "ground_state": {"method": "r²SCAN", "program": "dft", "energy_above_hull_meV_per_atom": 35}, "notes_on_the_results": {"notes": ["By their coarse meshes of k-points, the list's energies can be several meV off.", "The polarisation is averaged over about 0.1 eV, and is negative since it favours the minority spin.", "In a separate calculation of its elastic constants at 0 K, a strain lowered the structure's energy, so it came out mechanically unstable. These values are for it undistorted.", "Another structure of this formula, one from Alexandria in space group P-3m1, lies 34 meV per atom below the crystal.", "This is the lowest state found from 32 collinear starts. The list's distances and energies, per Fe, are from rougher runs with fewer k-points, on the structure relaxed from parallel spins. With the two compared states relaxed and with the full k-points, the best other state (spins opposed in all of the Fe1–Fe2 pairs at 2.44 Å, none of Fe2–Fe3 at 2.48 Å, none of Fe3–Fe3 at 2.49 Å and none of Fe2–Fe2 at 2.52 Å) lies 98 meV per Fe higher. The list leaves out further states, from +128 up."]}}